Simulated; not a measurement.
{"formula": "AgCdInSe3", "space_group": "Cm", "property": "relaxed structure and formation energy", "method": {"name": "r²SCAN+rVV10", "program": "dft", "known_error": "On compounds with a large volume per atom in our tests, it missed measured formation enthalpies by 0.06 eV per atom and volumes by 1.7% on average. Its competing phases and elements may have used one too. Put on one zero, their energies agreed within 0.13 meV per atom in nine of ten, but about one magnetic run in fifty ended in another state."}, "notes": ["A learned potential took the relaxation's first steps, and DFT finished it. No distortion of lower symmetry was looked for, except any that an order of spins or orbitals brings, so the crystal may be unstable against one.", "The hull is built from a list of measured and predicted phases of these elements, in the same method. Most of those were relaxed by a learned potential and then loosely by DFT, which in a few left the potential's cell as it was.", "In our tests the cohesive energies of 22 transition metals missed by 0.4 eV per atom on average, and a compound carries its elements' errors in proportion.", "A label such as Se1 counts that element's sites, in the structure's order.", "The formation energy is relative to fcc Ag, hcp Cd, fcc In and trigonal Se.", "Our list of phases has no other structure of this formula, so none was compared.", "r²SCAN+rVV10 puts Cu's and Ag's filled d levels too high, so such a compound's gap is typically 0.6 to 1.1 eV too narrow, and can close."], "caution": "Some of these results are doubtful; see the notes after them.", "values": {"formation_energy_eV_per_atom": -0.561, "energy_above_hull_meV_per_atom": 14, "cohesive_energy_eV_per_atom": 3.1, "band_gap_eV": 0.18, "gap_is_direct": true, "least_direct_gap_eV": 0.18, "density_g_per_cm3": 5.67, "volume_Å3_per_atom": 27.9, "magnetic_order": "none", "dimensions_of_bonding": 3, "is_polar": true, "nearest_neighbours_Å": {"In–Se": 2.55, "Ag–Se": 2.61, "Cd–Se": 2.61}, "neighbours": {"Ag": "4 Se (2 at 2.61, 1 at 2.65 and 1 at 2.66 Å) [AgSe₄ tetrahedron]", "Cd": "4 Se (1 at 2.61, 2 at 2.64 and 1 at 2.68 Å) [CdSe₄ tetrahedron]", "In": "4 Se (1 at 2.55, 1 at 2.59 and 2 at 2.65 Å) [InSe₄ tetrahedron]", "Se1": "2 In at 2.65 Å, 1 Ag at 2.66 Å and 1 Cd at 2.68 Å", "Se2": "1 In at 2.55 Å, 1 Cd at 2.61 Å and 2 Ag at 2.61 Å", "Se3": "1 In at 2.59 Å, 2 Cd at 2.64 Å and 1 Ag at 2.65 Å"}, "lowest_mixture_of_other_formulas": [{"formula": "AgInSe2", "space_group": "I-42d", "share_of_atoms": 0.667, "formation_energy_eV_per_atom": -0.499, "structure_is_from": "the Materials Project"}, {"formula": "CdSe", "space_group": "P6_3mc", "share_of_atoms": 0.333, "formation_energy_eV_per_atom": -0.726, "structure_is_from": "the Materials Project"}], "energy_above_that_mixture_meV_per_atom": 14}, "structure": {"cell": {"a": 14.222, "b": 4.262, "c": 6.125, "beta": 115.62}, "sites": [["Ag", "2a", 0, 0, 0], ["Cd", "2a", 0.3344, 0, 0.3319], ["In", "2a", 0.6626, 0, 0.6458], ["Se", "2a", 0.1652, 0, 0.9042], ["Se", "2a", 0.4988, 0, 0.2459], ["Se", "2a", 0.831, 0, 0.5826]], "relaxed_in": "r²SCAN+rVV10", "before_relaxation": {"source": "a calculated one, made by putting other elements into a structure from the Materials Project or the Crystallography Open Database and relaxing it with the learned potential PET-OMat", "space_group": "Cm", "cell": {"a": 14.456, "b": 4.352, "c": 6.194, "beta": 115.34}, "sites": [["Ag", "2a", 0, 0, 0], ["Cd", "2a", 0.3335, 0, 0.3247], ["In", "2a", 0.663, 0, 0.6403], ["Se", "2a", 0.164, 0, 0.8983], ["Se", "2a", 0.4992, 0, 0.2405], ["Se", "2a", 0.8318, 0, 0.5781]]}}, "notes_on_the_results": {"notes": ["With a gap as narrow as this crystal's, r²SCAN+rVV10 can put the wrong valley lowest, as it does in Ge.", "Through its 4 Se, Ag shares corners with 2 Ag (Ag–Se–Ag 109°), 5 Cd and 5 In. Through its 4 Se, Cd shares corners with 5 Ag, 2 Cd (Cd–Se–Cd 108°) and 5 In. Through its 4 Se, In shares corners with 5 Ag, 5 Cd and 2 In (In–Se–In 107°).", "No moments survive from a start with parallel spins.", "The band gap is direct, at Γ. The valence bands are as high at the zone-boundary point k = (1, 0, 0), to within 0.01 eV. Here k is in the reciprocal axes of the conventional cell."]}, "run_times": {"relaxation_and_ground_state": ["The learned potential PET-MAD, first guess at the structure, which DFT may not use (6 atoms): 15 s on 4 vCPUs (AMD EPYC).", "r²SCAN+rVV10 single point, 5 runs (6 atoms): from 5 s (64 k-points, light settings) to 23 s (243 k-points) on 4 vCPUs, summing to 78 s.", "r²SCAN+rVV10 relaxation (6 atoms, 120 k-points, 5 steps): 18 s on 4 vCPUs (Intel Xeon 6975P-C).", "r²SCAN+rVV10 single point with band energies, 3 runs (6 atoms, 135 k-points): from 15 s (bands at 10 k-points) to 26 s (bands at 205 k-points) on 4 vCPUs, summing to 58 s.", "Together these used 11 vCPU-minutes."]}}